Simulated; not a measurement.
{"formula": "Cu2SiS3", "space_group": "Cc", "property": "point defect", "of": {"defect": "Si vacancy"}, "method": {"name": "HSE06 supercell at one k-point, with the atoms held where r²SCAN left them after a search in PBEsol, and corrected for its size", "program": "VASP 6.6.1, with our DFT code for the band gap and the permittivities, and pydefect 0.10.1 for the correction", "known_error": "This sort of defect wasn't checked systematically, but donors' levels deeper than 0.1 eV were 0.3 eV from measured ones on average, and anion vacancies' 0.5 eV."}, "notes": ["Charges from +2 to −4 were calculated, in a supercell of 48 atoms whose images lie 9.6 Å apart. There, at one mean-value k-point, away from Γ, VASP relaxed 53 defect structures with PBEsol, and then, with r²SCAN, the best at each charge that the defect held. A relaxation stops, often at its first step in the second functional, once it is predicted to gain under 4 meV more in the first or 8 meV in the second, and that gain is counted. One that runs out of steps may have up to 50 meV left. The size correction (after Kumagai and Oba) uses a static permittivity of 9.0 to 10.7 by axis.", "Each charge's spin was chosen at a k-point that splits degenerate levels, and in PBEsol unless another came close there, so a higher one may be the true one. Only the nearest neighbours are listed, so longer bonds may be left out.", "The remaining notes are on the crystal's structure and ground state.", "r²SCAN puts Cu's and Ag's filled d levels too high, so such a compound's gap is typically 0.6 to 1.1 eV too narrow, and can close."], "caution": "Some of these results are doubtful; see the notes after them.", "values": {"host_band_gap_eV": 2.46, "stable_charges": null, "transition_levels": [{"charges": "-1/-2", "above_valence_band_eV": 1.43, "below_conduction_band_eV": 1.03}, {"charges": "-2/-3", "above_valence_band_eV": 1.6, "below_conduction_band_eV": 0.86}, {"charges": "-3/-4", "above_valence_band_eV": 2.42, "below_conduction_band_eV": 0.04}]}, "structure": {"cell": {"a": 6.308, "b": 11.103, "c": 6.288, "beta": 108.32}, "sites": [["Cu", "4a", 0, 0.0875, 0], ["Cu", "4a", 0, 0.2549, 0.4969], ["Si", "4a", 0.0215, 0.4152, 0.0197], ["S", "4a", 0.3716, 0.4158, 0.1168], ["S", "4a", 0.3821, 0.2387, 0.6171], ["S", "4a", 0.387, 0.0758, 0.1442]], "relaxed_in": "r²SCAN", "starting_structure": "a calculated one from the Materials Project"}, "ground_state": {"method": "r²SCAN", "program": "our DFT code", "energy_above_hull_meV_per_atom": 6, "magnetic_order": "none"}, "notes_on_the_results": {"notes": ["VASP then ran HSE06 on seven of the defect's structures and on the perfect cell, with the atoms held. Those are the states that were stable in r²SCAN or might become so, and the hybrid hasn't tested any other charge. The valence-band top is the perfect cell's highest level, moved by r²SCAN's step from its k-point to the true top, and the gap of 2.5 eV is HSE06's by our DFT code.", "At a charge of 0 it was run only without spin, between two states that have spin. So a lower state there may have been missed, and the level that skips it isn't settled.", "A charge of +1 isn't counted, since its last carriers are probably the band's own, which only so small a cell holds near the defect.", "A carrier is widely spread in the hybrid. In so small a cell its exchange with itself and the size correction then make its level too deep, so that isn't settled.", "As the Fermi level rises through the gap, the defect's charge seems to go from +1 to −1, then −2, then −3, then −4. (+1/−1) isn't settled, and came out 0.25 eV above the valence-band top and 2.20 eV below the conduction-band bottom. It takes more than one electron at once, but there the charge 0 lies 0.01 eV higher, so near that a negative U isn't shown. (−1/−2) lies 1.43 eV above the valence-band top and 1.03 eV below the conduction-band bottom. (−2/−3) lies 1.60 eV above the valence-band top and 0.86 eV below the conduction-band bottom. (−3/−4) lies 2.42 eV above the valence-band top and 0.04 eV below the conduction-band bottom.", "Counting from the valence-band top, the study from r²SCAN's energies, in the same gap, has (0/−2) at 0.66 eV; (−2/−3) at 1.90 eV. Not all of that study's levels are settled.", "At a charge of −4, its 4 nearest S (at first 2.10 to 2.25 Å away) move by under 0.05 Å on average. At a charge of −3, with one unpaired electron and 50% of the atoms' spin on two S, its 4 nearest S (at first 2.10 to 2.25 Å away) move by up to 0.1 Å outwards and 0.1 Å inwards. At a charge of −2, with two unpaired electrons and 49% of the atoms' spin on two S and one Cu, its 4 nearest S (at first 2.10 to 2.25 Å away) move by under 0.05 Å on average. At a charge of −1, with one unpaired electron and 56% of the atoms' spin on three S and five Cu, one Cu atom nearby moves 1.1 Å towards the site, and then has 3 S at 2.24 to 2.34 Å, and two S have formed a bond of 2.21 Å. At a charge of +1, with one unpaired electron and 49% of the atoms' spin on three S and three Cu, one S atom nearby moves 1.9 Å, into the empty site, and then has 2 S at 2.07 to 2.16 Å.", "At a charge of 0, HSE06 leaves a force of 0.8 eV/Å, net of any in the perfect cell, on an atom of a localised state that misses being stable by 0.01 eV, so that state might gain up to some tenths of an eV by relaxing. At a charge of +1 and −1 a carrier has a wide orbital, which in so small a cell gains up to 0.16 eV too much by exchange with itself, so it may be bound that much less.", "At a charge of −2 or above, the vacancy's holes can bond the anions around it in many ways. So further starting structures brought those anions together, or moved one towards the empty site. The most promising new structures, if any, were also relaxed in r²SCAN, and count where it finds them clearly lower. A still lower one isn't ruled out. That near the conduction-band bottom, and at so high a charge, (−3/−4) may not lie in the gap at all, given the error of the correction for the cell's size.", "The study in r²SCAN has these doubts, which the hybrid hasn't tested. With the Fermi level at the conduction-band bottom, Cu on Si's site and a distant vacancy of Cu together cost 2.3 eV less, so there this vacancy may turn into such a pair.", "The charge −2 is stable by only 0.09 eV, which is within this method's error, so it may not be stable at all. HSE06 often makes so wide a gap too narrow, by a few tenths of an eV or, in the widest, by over 2 eV, so levels may lie further from one edge or both than is given, and one just inside the true gap may be missed."]}, "run_times": {"this_property": ["Our DFT code, r²SCAN single point (12 atoms, 45 k-points): 6 s on 4 vCPUs (AMD EPYC 9R45).", "Our DFT code, HSE06 single point with band energies (12 atoms, 45 k-points, bands at 4 k-points): 86 s on 16 vCPUs (AMD EPYC).", "Our DFT code, r²SCAN single point with band energies (12 atoms, 108 k-points, bands at 4 k-points): 20 s on 4 vCPUs (AMD EPYC).", "Our DFT code, r²SCAN DFPT Γ-point phonons, permittivity and Born charges with their ground state (12 atoms, 80 k-points, further k-points of its own for the field's response): 86 s on 16 vCPUs (AMD EPYC).", "pydefect, finite-size charge corrections, 62 runs: 2 to 3 s each on 4 vCPUs, summing to 2.4 min.", "Its runs, timed or not, include those on the perfect crystal, and the semilocal search for the defect's structures."]}}